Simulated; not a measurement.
{"formula": "Y6In2Al", "space_group": "P-62m", "property": "plasma frequency and Fermi velocity", "method": {"name": "r²SCAN", "program": "The DFT code and BoltzTraP2 26.3.1", "known_error": "In our tests on 28 metals, its plasma frequencies missed the measured ones by 13% in the median and were mostly too high, most of all in the magnets Fe and FeSn, at 1.7 and 2.6 times the measured."}, "notes": ["BoltzTraP2 interpolated the bands from 90 irreducible k-points. The sums over the Fermi surface are at 300 K, without spin–orbit coupling. The plasma frequency is Drude's, unscreened. All electrons are taken to have one mean free path λ, which isn't calculated. Correlations that make electrons heavier are left out.", "These are the figures of the magnetic order that is given, and can change much with that order.", "The remaining notes are on the crystal's structure and ground state.", "r²SCAN can give a metal moments that are too large, or that the real one lacks, and can choose the wrong order."], "caution": "Some of these results are doubtful; see the notes after them.", "values": {"plasma_frequency_eV": 2.87, "rms_fermi_velocity_1e5_m_per_s": 3.77, "resistivity_times_mean_free_path_1e-16_ohm_m2": 24.3, "lowest_plasma_frequency_eV": 1.02, "highest_plasma_frequency_eV": 4.77, "resistivity_times_mean_free_path_along_best_axis_1e-16_ohm_m2": 9.26, "resistivity_times_mean_free_path_along_worst_axis_1e-16_ohm_m2": 132, "spin_polarisation_of_current_percent": 36}, "structure": {"cell": {"a": 8.633, "c": 4.038}, "sites": [["Y", "3f", 0.259, 0, 0], ["Y", "3g", 0.6033, 0, 0.5], ["In", "2c", "1/3", "2/3", 0], ["Al", "1b", 0, 0, 0.5]], "relaxed_in": "r²SCAN", "starting_structure": "a calculated one from the Alexandria database"}, "ground_state": {"method": "r²SCAN", "program": "dft", "energy_above_hull_meV_per_atom": 8, "magnetic_order": "ferromagnetic"}, "notes_on_the_results": {"notes": ["The plasma frequency is 1.02 eV in the ab plane and 4.77 along c, with a root mean square of 2.87.", "The resistivity times λ is 132 × 10⁻¹⁶ Ω m² in the ab plane and 9.26 along c, with a harmonic mean of 24.3.", "The mean plasma frequency is 2.37 eV for the majority spin and 1.63 eV for the minority spin, which add in squares. In these sums the two spins have 0.47 and 0.17 states per eV and atom, with root-mean-square velocities of 3.64 and 4.11 × 10⁵ m/s. With one relaxation time, the current's spin polarisation is 36%, in favour of the majority spin.", "Its free electrons move almost only along one direction. Such a metal often opens a gap by a Peierls distortion, which needs a larger cell or less symmetry than the relaxation allows."]}, "run_times": {"this_property": ["r²SCAN single point with band energies, 3 runs (9 atoms, 432 k-points, spin-polarised): from 19 s (bands at 49 k-points) to 39 s (bands at 320 k-points) on 16 vCPUs (AMD EPYC), summing to 89 s.", "BoltzTraP2, band interpolation and Boltzmann transport, 2 runs (9 atoms): 5 s (16 bands, 49 irreducible k-points) and 6 s (15 bands, 90 irreducible k-points) on 4 vCPUs (Intel Xeon).", "Together these used 24 vCPU-minutes."]}}